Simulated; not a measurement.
{"property": "core-level binding energies and their shifts (XPS)", "surface": "bare bixbyite Y₂O₃(111)", "species": "HfCl4 (hafnium tetrachloride), after a reaction on the surface. It is split into Cl3Hf (bonded to the surface's O and Y) and Cl (bonded to the surface's Y). Within the adsorbate 1 Hf–Cl bond opened.", "structure_from": "r²SCAN+rVV10 in our DFT code relaxed it, after a search with a learned potential. That search was for the whole adsorbate and met this product on the way, so other products may lie lower, and the barrier to it wasn't calculated. In that functional it lies at -5.44 eV from the clean slab and the free adsorbate.", "series": ["Core levels of the products of the adsorption of compounds of Hf on bare bixbyite Y₂O₃(111), changing the ligands", "Core levels of the products of the adsorption of the compounds MCl4 on bare bixbyite Y₂O₃(111), changing the central atom M", "Core levels of the products of the adsorption of HfCl4 on bare oxides, changing the oxide", "Core levels of the products of the adsorption of HfCl4 on bixbyite Y₂O₃(111), changing how the surface is ended"], "slab": "The slab was cut from the bulk crystal, with 3 trilayers, of which the lowest is held. Its back is bare and relaxed. Here its cell has 72 O, 48 Y, Hf and 4 Cl in all, on 1.94 nm², which makes 0.52 of the added species per nm².", "definition": "A binding energy is the energy that takes one electron out of that atom's core shell, with the other electrons relaxed and the nuclei held, as in the main line of an X-ray photoelectron spectrum (XPS). It counts from the clean face's vacuum level, with the substrate's own lines held where they are on the clean face, as spectra are aligned in practice. A measured spectrum counts from the sample's Fermi level, and so lies several eV lower, so it's the distances between the lines here, the substrate's included, that compare with one. A shift is this line less the other, so that a positive one is a higher binding energy. Its initial-state part is the change in the depth of the shell's Kohn–Sham level without a hole, and its final-state part is the rest, which is negative where the hole is better screened. Satellites, multiplets and vibrations are left out.", "method": "Plane-wave PAW DFT in VASP 6.6.1, in r²SCAN, HSE06 and PBEsol, all on that one structure, with a cutoff of 450 eV, real-space projectors, Gaussian smearing of 0.05 eV, the Γ point, and the Coulomb kernel cut off across the vacuum. The PAW files are O, Y_sv, Hf_sv_GW and Cl_GW. Each energy is the difference of two self-consistent total energies, with and without the hole (ΔSCF). The hole is spherical and has no spin, and the rest of the core is frozen. The runs have no spin. The electron leaves the slab. Our own classical correction turns the thin slab, with a hole in every cell, into a thick solid with one hole. It treats the hole as a charge in a layered dielectric (after Komsa and Pasquarello, Phys. Rev. Lett. 110, 095505, 2013), whose permittivity is the slab's own answer to a field in r²SCAN. With a hole the bands' fillings are held, with few or no empty bands, so VASP's warnings of too few bands and of their order are expected. The energy is minimised until a step gains under 3 meV, or for at most 16 steps (twice, if those still gain over 30), in PBEsol from the ground state's orbitals, and then in each other functional from the last one's. That aims at the state which grows out of the ground state, though where the hole pulls an empty level down, electrons can drift into it. Charges are Bader's, from critic2, and count the hole's own. They're only a rough guide to a shift, since a hole makes its atom's basin swell, and the border between two atoms of one element moves easily. So a species' gain of Bader electrons overstates what the hole draws from the slab, most of all where its atom is bonded to the surface. A bond here is a distance within about 0.4 Å of the sum of two covalent radii.", "scale": "The calculation gives only differences, so each functional is made to match one measured line of each element, which no shift depends on: Hf 4f7/2 at 14.2 eV from the Fermi level in hafnium (as given by the X-Ray Data Booklet), with HSE06 made to match r²SCAN on HfCl4 gas instead; Cl 2p3/2 at 207.39 eV in HCl gas (as given by Beach, 1985); Y 3d5/2 at 155.8 eV from the Fermi level in yttrium (as given by the X-Ray Data Booklet), with HSE06 made to match r²SCAN on YCp3 gas instead; O 1s at 539.9 eV in H2O gas (as given by Ozaki et al., 2016). ", "known_errors": "Our lab check was on OH, water and small molecules on oxides, half of them on TiO₂. r²SCAN missed 14 measured shifts between two lines of one element in one sample by 0.30 eV on average, or 11% of their mean size (HSE06 by 0.31 eV and PBEsol by 0.29 eV), and by 1.1 at most, and had the right sign in 14 of the 14 of 0.2 eV or more. It missed 4 distances between lines of unlike elements by 0.34 eV on average, or 0.16% (HSE06 by 0.26 eV and PBEsol by 0.53 eV), and by 0.5 at most. That met our own marks. It had no case like this one, with such a species on this sort of substrate, so these values' errors may be larger. A transition metal's own line in a compound is less sure: r²SCAN missed 6 measured shifts of Ti, Cr, Fe and Co between gases by 0.45 eV on average, or 18% (HSE06 by 0.30 eV). The scale of Hf and Y is set in a metallic crystal, and carries over to other materials less well. On such scales r²SCAN's binding energies of gases were off from measurements by -0.1 to +0.1 eV for Sn, -1.2 to -0.3 eV for Ti, -1.1 to -0.3 eV for Cr, +0.3 to +0.4 eV for Fe and +0.2 to +0.9 eV for Co (at most 0.3%), and no other element was tested. A distance between such a line and another element's has that error too, and shifts between like compounds should be surer. On the molecules by which we chose the PAW files, r²SCAN's shifts differed on average from those of all-electron PySCF, whose whole core relaxes, by 0.04 eV for Hf (2%; 3 molecules; 0.25 eV in the final-state part alone), 0.09 eV for Cl (3%; 7 molecules; 0.03 eV in the final-state part alone), 0.01 eV for Y (1%; 3 molecules; 0.03 eV in the final-state part alone) and 0.03 eV for O (2%; 8 molecules; 0.05 eV in the final-state part alone). In tests on a few insulators and semiconductors, a line moved by 0.03 eV on average and 0.16 at most with the holes twice as far apart, at the same coverage (21 holes, in PBEsol); by 0.03 eV on average and 0.10 at most with a thicker slab (9 holes, in PBEsol); by 0.01 eV on average and 0.08 at most with a finer k-mesh (15 holes, in PBEsol); by 0.03 eV on average and 0.13 at most with a cutoff of 600 eV and exact projectors (9 holes, in r²SCAN). Between our thin slabs of one compound, the distance of the substrate's own lines from each other varies by up to about 0.4 eV (0.7 in SrTiO₃). No shift of a surface species from a free molecule was checked against measurements, and such a one also has the error of the face's vacuum level. The lines are for this coverage, and include the field of the species in the other cells. In three PBEsol tests outside metals, a quarter of the coverage moved a line by 0.14 to 0.37 eV, or 14 to 27% of the species' change to the vacuum level. A line also depends on its structure: bonds 0.02 Å shorter moved one molecule's Hf 4f by 0.22 eV.", "substrate": {"about": "Its own lines are of a hole on one atom near the clean slab's middle, which is only 4 Å under its outermost atoms, moved by their initial-state shifts to the mean of that element's atoms there.", "binding_energy_eV": {"Y 3d5/2": {"r²SCAN": 160.76, "HSE06": 160.86, "PBEsol": 160.67}, "O 1s": {"r²SCAN": 533.81, "HSE06": 533.75, "PBEsol": 534.05}}, "standard_deviation_of_those_atoms'_levels_in_r²SCAN_eV": {"Y": 0.09, "O": 0.18}, "electronic_permittivity_in_the_slab's_middle_in_r²SCAN": 3.9, "change_of_the_vacuum_level_from_the_clean_face's_in_r²SCAN_eV": 1.3}, "lines": [{"line": "Hf 4f7/2", "atom": "Hf1", "which_is": "Hf in Cl3Hf, bonded to 3 Cl, and to 3 O of the surface", "atoms_like_it_with_itself": 1, "bond_lengths_ang": {"Cl": [2.37, 2.56, 2.73], "surface O": [2.03, 2.05, 2.15]}, "height_over_the_clean_face's_outermost_heavy_atom_ang": 1.0, "binding_energy_eV": {"r²SCAN": 20.94, "HSE06": 20.93, "PBEsol": 20.57}, "shifts": [{"from": "free HfCl4's Hf bonded to 4 Cl", "eV": {"r²SCAN": -3.33, "HSE06": -3.33, "PBEsol": -3.32}, "initial-state_part_in_r²SCAN_eV": -2.21, "final-state_part_in_r²SCAN_eV": -1.12}], "in_r²SCAN": {"bader_charge_without_and_with_the_hole_e": [2.47, 2.53], "species'_gain_of_bader_electrons_with_the_hole": 0.54, "correction_for_the_hole's_images_already_included_eV": 1.82}}, {"line": "Cl 2p3/2", "atom": "Cl2", "which_is": "Cl, bonded to 3 Y of the surface", "atoms_like_it_with_itself": 1, "bond_lengths_ang": {"surface Y": [2.89, 2.9, 2.91]}, "height_over_the_clean_face's_outermost_heavy_atom_ang": 0.9, "binding_energy_eV": {"r²SCAN": 203.11, "HSE06": 203.08, "PBEsol": 203.16}, "shifts": [{"from": "free HfCl4's Cl bonded to Hf", "eV": {"r²SCAN": -3.02, "HSE06": -3.07, "PBEsol": -2.98}, "initial-state_part_in_r²SCAN_eV": -1.95, "final-state_part_in_r²SCAN_eV": -1.07}], "in_r²SCAN": {"bader_charge_without_and_with_the_hole_e": [-0.8, 0.0], "species'_gain_of_bader_electrons_with_the_hole": 0.16, "correction_for_the_hole's_images_already_included_eV": 1.77}}, {"line": "Cl 2p3/2", "atom": "Cl3", "which_is": "Cl in Cl3Hf, bonded to Hf, and to Y of the surface", "atoms_like_it_with_itself": 2, "bond_lengths_ang": {"Hf": [2.56], "surface Y": [2.83]}, "height_over_the_clean_face's_outermost_heavy_atom_ang": 2.0, "binding_energy_eV": {"r²SCAN": 202.87, "HSE06": 202.88, "PBEsol": 202.89}, "shifts": [{"from": "free HfCl4's Cl bonded to Hf", "eV": {"r²SCAN": -3.26, "HSE06": -3.27, "PBEsol": -3.25}, "initial-state_part_in_r²SCAN_eV": -2.25, "final-state_part_in_r²SCAN_eV": -1.01}], "in_r²SCAN": {"bader_charge_without_and_with_the_hole_e": [-0.75, 0.02], "species'_gain_of_bader_electrons_with_the_hole": 0.22, "range_of_the_like_atoms'_initial-state_shifts_from_this_one_eV": [0.0, 0.16], "correction_for_the_hole's_images_already_included_eV": 1.9}}, {"line": "Cl 2p3/2", "atom": "Cl4", "which_is": "Cl in Cl3Hf, bonded to Hf", "atoms_like_it_with_itself": 1, "bond_lengths_ang": {"Hf": [2.37]}, "height_over_the_clean_face's_outermost_heavy_atom_ang": 2.9, "binding_energy_eV": {"r²SCAN": 202.6, "HSE06": 202.6, "PBEsol": 202.65}, "shifts": [{"from": "free HfCl4's Cl bonded to Hf", "eV": {"r²SCAN": -3.53, "HSE06": -3.55, "PBEsol": -3.49}, "initial-state_part_in_r²SCAN_eV": -2.56, "final-state_part_in_r²SCAN_eV": -0.97}], "in_r²SCAN": {"bader_charge_without_and_with_the_hole_e": [-0.66, 0.08], "species'_gain_of_bader_electrons_with_the_hole": 0.25, "correction_for_the_hole's_images_already_included_eV": 1.98}}, {"line": "Y 3d5/2", "atom": "Y5", "which_is": "surface Y bonded to 5 O, and to Cl of the species", "atoms_like_it_with_itself": 4, "bond_lengths_ang": {"O": [2.17, 2.21, 2.22, 2.28, 2.31], "species Cl": [2.74]}, "height_over_the_clean_face's_outermost_heavy_atom_ang": -1.1, "binding_energy_eV": {"r²SCAN": 160.89, "HSE06": 161.01, "PBEsol": 160.74}, "shifts": [{"from": "the substrate's own line", "eV": {"r²SCAN": 0.13, "HSE06": 0.14, "PBEsol": 0.07}, "initial-state_part_in_r²SCAN_eV": 0.07, "final-state_part_in_r²SCAN_eV": 0.06}], "in_r²SCAN": {"bader_charge_without_and_with_the_hole_e": [2.16, 2.48], "range_of_the_like_atoms'_initial-state_shifts_from_this_one_eV": [-0.18, 0.18], "correction_for_the_hole's_images_already_included_eV": 1.66}}, {"line": "Y 3d5/2", "atom": "Y6", "which_is": "surface Y bonded to 5 O, and to Cl of the species", "atoms_like_it_with_itself": 1, "bond_lengths_ang": {"O": [2.17, 2.19, 2.27, 2.28, 2.55], "species Cl": [2.91]}, "height_over_the_clean_face's_outermost_heavy_atom_ang": -1.1, "binding_energy_eV": {"r²SCAN": 161.49, "HSE06": 161.62, "PBEsol": 161.35}, "shifts": [{"from": "the substrate's own line", "eV": {"r²SCAN": 0.74, "HSE06": 0.76, "PBEsol": 0.67}, "initial-state_part_in_r²SCAN_eV": 0.72, "final-state_part_in_r²SCAN_eV": 0.02}], "in_r²SCAN": {"bader_charge_without_and_with_the_hole_e": [2.2, 2.49], "correction_for_the_hole's_images_already_included_eV": 1.63}}, {"line": "O 1s", "atom": "O7", "which_is": "surface O bonded to 3 Y, and to Hf of the species", "atoms_like_it_with_itself": 3, "bond_lengths_ang": {"Y": [2.29, 2.31, 2.55], "species Hf": [2.05]}, "height_over_the_clean_face's_outermost_heavy_atom_ang": -0.3, "binding_energy_eV": {"r²SCAN": 534.36, "HSE06": 534.34, "PBEsol": 534.52}, "shifts": [{"from": "the substrate's own line", "eV": {"r²SCAN": 0.55, "HSE06": 0.59, "PBEsol": 0.48}, "initial-state_part_in_r²SCAN_eV": 0.42, "final-state_part_in_r²SCAN_eV": 0.13}], "in_r²SCAN": {"bader_charge_without_and_with_the_hole_e": [-1.39, -0.83], "range_of_the_like_atoms'_initial-state_shifts_from_this_one_eV": [-0.31, 0.06], "correction_for_the_hole's_images_already_included_eV": 1.73}}], "agreement_of_the_functionals": {"shifts_whose_sign_they_agree_on": 6, "shifts_whose_sign_they_disagree_on": 0, "other_shifts_within_0.1_eV_of_zero_in_one_or_more": 1, "their_mean_span": "0.06 eV, or 3% of the shifts' mean size"}, "clean_face's_top_atoms'_binding_energies_in_r²SCAN_eV": ["O bonded to 3 Y, 0.3 Å deep: 533.09", "Y bonded to 6 O, 1.0 Å deep: 160.40", "Y bonded to 5 O, 0.8 Å deep: 160.79", "O bonded to 4 Y, 1.6 Å deep: 533.54"], "structure": {"about": "In Å, with z along the outward normal. The atoms with lines are numbered, and the rest of the species and the slab's nearest atoms follow.", "cell_ang": [[14.966, 0.0, 0.0], [-7.483, 12.961, 0.0], [0.0, 0.0, 21.0]], "atoms": ["Hf1 0.00 0.00 0.00", "Cl2 -1.81 -5.22 -0.15", "Cl3 0.11 2.35 1.00", "Cl4 -1.05 -0.98 1.88", "Y5 2.03 -1.14 -2.08", "Y6 -0.06 -4.00 -2.13", "O7 -0.08 -1.60 -1.28", "Cl 2.42 -1.08 0.63", "O -1.53 0.76 -1.09", "O 1.38 0.92 -1.37", "O 3.90 -0.20 -2.66", "O 0.02 -6.13 -2.51", "O -2.05 -3.37 -2.81", "O 1.60 -1.00 -4.24", "O 2.12 -3.34 -2.35", "O 0.19 -4.04 -4.39", "Y -2.16 -1.21 -2.17", "Y -0.17 2.55 -1.82", "Y -1.85 -7.49 -1.93", "Y -3.96 -4.09 -1.74", "O -3.52 -6.11 -2.72", "Y 2.18 -3.10 -4.84", "Y 3.54 0.17 -4.84", "O 0.21 4.65 -1.60", "Y -1.82 -3.20 -5.03", "O -1.53 -1.03 -4.39", "Y -0.23 -6.24 -4.82"]}, "run_times": ["the ground state of a slab in VASP, in PBEsol and then r²SCAN and then HSE06, with its answer to a field (125 atoms): 6,436 s on 16 vCPUs (AMD EPYC).", "a core hole of a slab in VASP, in PBEsol and then r²SCAN and then HSE06, 7 runs (125 atoms): 2,604 to 4,730 s each on 16 vCPUs (AMD EPYC, Intel Xeon)."]}